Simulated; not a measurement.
{"formula": "C12H12O3SeW", "space_group": "P-1", "property": "electric field gradients and quadrupole couplings", "method": {"name": "r²SCAN+rVV10", "program": "dft", "known_error": "In our tests on 74 crystals, 83 quadrupole couplings of various elements lay typically 10% from the measured ones, and within 25% four times in five, though small ones can be far off."}, "notes": ["The gradients are for atoms at rest. Vzz is the tensor's principal value of largest size. A coupling is the size of eQVzz/h, for the isotope's tabulated quadrupole moment Q (Stone, IAEA, INDC(NDS)-0833, 2021). A site's number counts its element's sites in the structure's order.", "Spin–orbit coupling is left out, which can move the gradients at and beside W. In our tests it moved some heavy elements' by next to nothing, and Bi's in Bi₂Se₃ by over half.", "We haven't compared a gradient at W with measurement, so the known error doesn't cover it.", "Our tests had no ²H. Where water or a CH₃, NH₃ or NH₄ group turns, a measured coupling is an average, and can be far smaller.", "The remaining notes are on the crystal's structure and ground state.", "In a crystal of molecules, the gap in r²SCAN+rVV10 was typically 35 to 45% narrower than by G₀W₀ in our tests."], "caution": "Some of these results are doubtful; see the notes after them.", "values": {"sites": {"W": {"Vzz_1e21_V_per_m2": -15.8, "asymmetry": 0.72}, "H1": {"Vzz_1e21_V_per_m2": 2.88, "asymmetry": 0.05, "isotope": "2H", "quadrupole_coupling_size_MHz": 0.199, "highest_NQR_line_MHz": 0.152}, "H2": {"Vzz_1e21_V_per_m2": 2.95, "asymmetry": 0.04, "isotope": "2H", "quadrupole_coupling_size_MHz": 0.204, "highest_NQR_line_MHz": 0.155}, "H3": {"Vzz_1e21_V_per_m2": 2.8, "asymmetry": 0.02, "isotope": "2H", "quadrupole_coupling_size_MHz": 0.193, "highest_NQR_line_MHz": 0.146}, "H4": {"Vzz_1e21_V_per_m2": 2.97, "asymmetry": 0.05, "isotope": "2H", "quadrupole_coupling_size_MHz": 0.205, "highest_NQR_line_MHz": 0.157}, "H5": {"Vzz_1e21_V_per_m2": 2.93, "asymmetry": 0.05, "isotope": "2H", "quadrupole_coupling_size_MHz": 0.203, "highest_NQR_line_MHz": 0.154}, "H6": {"Vzz_1e21_V_per_m2": 2.95, "asymmetry": 0.04, "isotope": "2H", "quadrupole_coupling_size_MHz": 0.204, "highest_NQR_line_MHz": 0.155}, "H7": {"Vzz_1e21_V_per_m2": 2.92, "asymmetry": 0.07, "isotope": "2H", "quadrupole_coupling_size_MHz": 0.202, "highest_NQR_line_MHz": 0.155}, "H8": {"Vzz_1e21_V_per_m2": 2.76, "asymmetry": 0.02, "isotope": "2H", "quadrupole_coupling_size_MHz": 0.191, "highest_NQR_line_MHz": 0.144}, "H9": {"Vzz_1e21_V_per_m2": 2.76, "asymmetry": 0.03, "isotope": "2H", "quadrupole_coupling_size_MHz": 0.191, "highest_NQR_line_MHz": 0.145}, "H10": {"Vzz_1e21_V_per_m2": 2.7, "asymmetry": 0.03, "isotope": "2H", "quadrupole_coupling_size_MHz": 0.187, "highest_NQR_line_MHz": 0.141}, "H11": {"Vzz_1e21_V_per_m2": 2.75, "asymmetry": 0.02, "isotope": "2H", "quadrupole_coupling_size_MHz": 0.19, "highest_NQR_line_MHz": 0.143}, "H12": {"Vzz_1e21_V_per_m2": 2.9, "asymmetry": 0.05, "isotope": "2H", "quadrupole_coupling_size_MHz": 0.2, "highest_NQR_line_MHz": 0.153}, "C1": {"Vzz_1e21_V_per_m2": 2.66, "asymmetry": 0.32}, "C2": {"Vzz_1e21_V_per_m2": 2.62, "asymmetry": 0.31}, "C3": {"Vzz_1e21_V_per_m2": 2.66, "asymmetry": 0.41}, "C4": {"Vzz_1e21_V_per_m2": 2.63, "asymmetry": 0.42}, "C5": {"Vzz_1e21_V_per_m2": -6.13, "asymmetry": 0.14}, "C6": {"Vzz_1e21_V_per_m2": 3.3, "asymmetry": 0.27}, "C7": {"Vzz_1e21_V_per_m2": 2.52, "asymmetry": 0.26}, "C8": {"Vzz_1e21_V_per_m2": -6.07, "asymmetry": 0.1}, "C9": {"Vzz_1e21_V_per_m2": -6.08, "asymmetry": 0.08}, "C10": {"Vzz_1e21_V_per_m2": 1.88, "asymmetry": 0.6}, "C11": {"Vzz_1e21_V_per_m2": 3.14, "asymmetry": 0.55}, "C12": {"Vzz_1e21_V_per_m2": 0.58, "asymmetry": 0.7}, "O1": {"Vzz_1e21_V_per_m2": -0.42, "asymmetry": 0.98, "isotope": "17O", "quadrupole_coupling_size_MHz": 0.263, "highest_NQR_line_MHz": 0.07}, "O2": {"Vzz_1e21_V_per_m2": 0.69, "asymmetry": 1.0, "isotope": "17O", "quadrupole_coupling_size_MHz": 0.428, "highest_NQR_line_MHz": 0.113}, "O3": {"Vzz_1e21_V_per_m2": 1.31, "asymmetry": 0.97, "Vzz_axis": "at 84° to its shortest bond (to C)", "isotope": "17O", "quadrupole_coupling_size_MHz": 0.811, "highest_NQR_line_MHz": 0.216}, "Se": {"Vzz_1e21_V_per_m2": -50.8, "asymmetry": 0.6}}}, "structure": {"cell": {"a": 7.589, "b": 7.6, "c": 12.071, "alpha": 96.86, "beta": 105.52, "gamma": 108.98}, "sites": [["W", "2i", 0.1205, 0.1297, 0.2712], ["H", "2i", -0.0056, 0.6613, 0.9238], ["H", "2i", 0.0969, 0.4201, 0.454], ["H", "2i", 0.1586, 0.3939, 0.7094], ["H", "2i", 0.2444, 0.879, 0.6597], ["H", "2i", 0.2521, 0.5531, 0.291], ["H", "2i", 0.2957, 0.9298, 0.8919], ["H", "2i", 0.2746, 0.2185, 0.5903], ["H", "2i", 0.3133, 0.5173, 0.8553], ["H", "2i", 0.3231, 0.7202, 0.134], ["H", "2i", 0.3548, 0.5134, 0.0717], ["H", "2i", 0.512, 0.2628, 0.9484], ["H", "2i", 0.503, 0.1744, 0.6538], ["C", "2i", 0.0139, 0.6797, 0.8399], ["C", "2i", 0.034, 0.3623, 0.36], ["C", "2i", 0.1163, 0.4333, 0.2734], ["C", "2i", 0.1461, 0.795, 0.7], ["C", "2i", 0.1308, 0.9497, 0.3762], ["C", "2i", 0.1745, 0.8198, 0.823], ["C", "2i", 0.2499, 0.38, 0.7917], ["C", "2i", 0.2824, 0.0998, 0.1721], ["C", "2i", 0.3931, 0.2558, 0.382], ["C", "2i", 0.3941, 0.2305, 0.6678], ["C", "2i", 0.4044, 0.3095, 0.7755], ["C", "2i", 0.4309, 0.6656, 0.1153], ["O", "2i", 0.1347, 0.8475, 0.4397], ["O", "2i", 0.3779, 0.0906, 0.113], ["O", "2i", 0.4461, 0.6731, 0.5553], ["Se", "2i", 0.0744, 0.2174, 0.8675]], "relaxed_in": "r²SCAN+rVV10", "starting_structure": "a measured one from the Crystallography Open Database"}, "ground_state": {"method": "r²SCAN+rVV10", "program": "dft", "energy_above_hull_meV_per_atom": 274, "magnetic_order": "none"}, "notes_on_the_results": {"notes": ["By Löwdin's projections, O1's p orbital along the axis of Vzz holds 1.52 electrons, and the two across it 1.53 each on average; O2's p orbital along the axis of Vzz holds 1.50 electrons, and the two across it 1.54 each on average; O3's p orbital along the axis of Vzz holds 1.48 electrons, and the two across it 1.55 each on average. These counts move charge from anions to cations, so they compare only between sites with like neighbours, and to about 0.03 electron. In our tests an imbalance of under 0.2 electron followed the gradient poorly.", "Where the asymmetry is near 1, Vzz's sign and axis say little."]}, "run_times": {"this_property": ["r²SCAN+rVV10 single point with electric field gradients (58 atoms, 75 k-points): 54 s on 16 vCPUs (Intel Xeon).", "r²SCAN+rVV10 single point (58 atoms, 75 k-points): 54 s on 16 vCPUs (Intel Xeon).", "Together these used 29 vCPU-minutes."]}}